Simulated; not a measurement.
{"series": "Exchange of hydroxide, oxide or water for C₂H₅NO₂, to give Mo(VI) with n × glycinate, at a net charge of −2", "what_changes": "the number of ligands, n", "about": "These values are gathered from the members' own records, and the series may have further members that aren't given here. A pair of members is compared in the methods that have both. The methods disagree on it if two put it in opposite orders, each by more than any stated margin, and it's otherwise too close to tell if one is within that margin. Signs are counted likewise. A percentage is null where the mean size is within the margin. Agreement between methods doesn't show that they're right.", "quantities": [{"quantity": "log₁₀ K of exchange, with 12 outer waters", "methods_and_checks": ["Single points in def2-TZVPD and SMD water, with any CCSD(T) in a local approximation (DLPNO) and near its basis limit, on B3LYP-D4's structures and vibrations of the lowest forms that a learned potential proposed, at 25 °C. Any CCSD(T) has ωB97M-V's outer waters. All methods share their arrangements, which scatter by about 6 kJ/mol a solute, so small differences between members may be chance. We found too few measured constants of this sort to check it. As a rough guide, this is the check of our binding constants. Against 553 binding constants that were measured, or follow from measured constants, ωB97M-V's values with 12 outer waters were 2.5 powers of ten off on average (50% of their mean size), with a mean error of +1.8.", "The local approximation can err more for a metal's oxo ions than for other species. On seven such reactions it was within 0.04 eV of canonical CCSD(T) for four, and off by 1.0, 2.2 and 2.3 powers of ten for the rest, the last being for HMnO₄'s pKa with no outer waters, which it puts at −2.0 against the canonical −4.3 (about 50% off)."], "members": [{"member": "n = 1", "note": "[MoO₄]²⁻ + C₂H₅NO₂ ⇌ [MoO₃(C₂H₄NO₂)(OH)]²⁻.", "ωB97M-V": -6.7, "PBE0-D3(BJ)": -8.7, "r²SCAN-D4": -8.8, "CCSD(T)": -6.6}, {"member": "n = 2", "note": "[MoO₃(C₂H₄NO₂)(OH)]²⁻ + C₂H₅NO₂ ⇌ [MoO₃(C₂H₄NO₂)₂]²⁻ + H₂O.", "PBE0-D3(BJ)": 3.6, "r²SCAN-D4": 4.7}]}, {"quantity": "log₁₀ K of exchange, with no outer waters", "methods_and_checks": ["Single points in def2-TZVPD and SMD water, with any CCSD(T) in a local approximation (DLPNO) and near its basis limit, on B3LYP-D4's structures and vibrations of the lowest forms that a learned potential proposed, at 25 °C. Each species' form was chosen by ωB97M-V, allowing for outer waters, and so needn't be its lowest without them, or in another method. We found too few measured constants of this sort to check it. As a rough guide, this is the check of our binding constants. Against 553 binding constants that were measured, or follow from measured constants, ωB97M-V's values with no outer waters were 9.3 powers of ten off on average (185% of their mean size), with a mean error of +9.3.", "The local approximation can err more for a metal's oxo ions than for other species. On seven such reactions it was within 0.04 eV of canonical CCSD(T) for four, and off by 1.0, 2.2 and 2.3 powers of ten for the rest, the last being for HMnO₄'s pKa with no outer waters, which it puts at −2.0 against the canonical −4.3 (about 50% off)."], "members": [{"member": "n = 1", "note": "[MoO₄]²⁻ + C₂H₅NO₂ ⇌ [MoO₃(C₂H₄NO₂)(OH)]²⁻.", "ωB97M-V": -3.4, "PBE0-D3(BJ)": -3.8, "r²SCAN-D4": -3.4, "LC-ωPBE-D3(BJ)": -3.8, "CCSD(T)": -3.4}, {"member": "n = 2", "note": "[MoO₃(C₂H₄NO₂)(OH)]²⁻ + C₂H₅NO₂ ⇌ [MoO₃(C₂H₄NO₂)₂]²⁻ + H₂O.", "ωB97M-V": 4.6, "PBE0-D3(BJ)": 3.1, "r²SCAN-D4": 3.0, "LC-ωPBE-D3(BJ)": 4.6}]}, {"quantity": "the product's shortest bond from the centre to that ligand, in Å", "methods_and_checks": ["B3LYP-D4 in C-PCM water, with no outer waters. Each species' form was chosen by ωB97M-V, allowing for outer waters, and so needn't be its lowest without them, or in another method."], "members": [{"member": "n = 1", "note": "In [MoO₃(C₂H₄NO₂)(OH)]²⁻.", "B3LYP-D4": 2.578}, {"member": "n = 2", "note": "In [MoO₃(C₂H₄NO₂)₂]²⁻.", "B3LYP-D4": 2.211}]}]}